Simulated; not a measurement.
{"formula": "Zr3Sn", "space_group": "Pm-3n", "property": "surface energy and work function", "of": {"face": "(1 0 0)", "termination": "half a plane of Zr, with Zr2Sn at 1.41 Å beneath it as cut"}, "method": {"name": "r²SCAN on a slab", "program": "dft", "known_error": "In our r²SCAN tests on four faces of Fe and Ni, work functions were 0.25 to 1.0 eV too low, and Fe's mean surface energy matched measurement; other magnets' are untested."}, "notes": ["The slab was started in the crystal's magnetic order, and no other was tried at the face.", "The surface stress is rough: in our test on one face of a metal, it went from 0.8 to 1.9 N/m with the mesh and the thickness.", "The cut leaves half of one plane on each side, and a face that ends in a whole plane can have very different values.", "The cut breaks 28.3 Zr–Zr (2.82 to 3.45 Å) and 18.9 Zr–Sn (3.15 Å) bonds per nm², for the two new faces together.", "The slab is bare and stoichiometric. A learned potential (PET-OMat) chose its cut and starting positions, from which r²SCAN relaxed it. A reconstruction may have been missed, and no other thickness was tried.", "The values leave out spin–orbit coupling."], "caution": "The crystal's structure or ground state is in some doubt; see the notes after the results.", "structure": {"cell": {"a": 5.637}, "sites": [["Zr", "6c", 0.25, 0, 0.5], ["Sn", "2a", 0, 0, 0]], "relaxed_in": "r²SCAN", "starting_structure": "a calculated one from the Materials Project", "slab": {"atoms": 32, "thickness_A": 11.3, "surface_cell": {"a": 7.97, "b": 7.97, "gamma": 90.0}}}, "values": {"surface_energy_J_per_m2": 1.56, "work_function_eV": 3.59, "tensile_surface_stress_averaged_over_directions_N_per_m": 1.6, "outer_atoms_move_out_from_slab_middle_A": {"Zr": -0.12}}, "ground_state": {"method": "r²SCAN", "program": "dft", "energy_above_hull_meV_per_atom": 24, "magnetic_order": "ferromagnetic"}, "notes_on_the_results": {"notes": ["Another cut of this face gives 1.58 J/m², as the mean of its two sides.", "The remaining notes are on the crystal's structure and ground state.", "DFT often gives a metal weak moments that the real one lacks, so this one's may not be real."]}, "run_times": {"this_property": ["The learned potential PET-OMat, first guess at the structure, which DFT may not use (8 atoms): 10 s on 4 vCPUs (AMD EPYC).", "The learned potential PET-OMat, screening and relaxations of candidate slabs, 3 runs (at most 96 atoms): from 35 s (1 face) to 1.7 min (8 faces) on 16 vCPUs, summing to 3.0 min.", "r²SCAN relaxation in a fixed cell, 5 runs (spin-polarised, cell with vacuum, 5 steps): from 51 s (16 atoms, 49 k-points) to 7.9 min (24 atoms, 35 k-points) on 16 vCPUs, summing to 15 min.", "r²SCAN single point, 6 runs (spin-polarised): from 28 s (16 atoms, 588 k-points) to 5.2 min (24 atoms, 70 k-points, cell with vacuum) on 16 vCPUs (AMD EPYC), summing to 15 min.", "r²SCAN single point, 3 runs (8 atoms, spin-polarised): from 56 s (1,200 k-points) to 4.3 min (1,218 k-points) on 4 vCPUs (AMD EPYC), summing to 7.5 min.", "Together these used 9.3 vCPU-hours.", "These runs were for 5 cuts of its faces together."]}}